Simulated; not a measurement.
{"formula": "RuIrF6", "space_group": "R-3", "property": "Mössbauer parameters", "of": {"nucleus": "99Ru"}, "method": {"name": "r²SCAN", "program": "dft", "known_error": "In our tests its isomer shifts missed 11 measured ones by 0.06 mm/s on average, of a range of 1.9."}, "notes": ["The parameters are for atoms at rest. Velocities are for the γ ray of 89.4 keV. The coupling is eQVzz, for the excited level's tabulated quadrupole moment Q of +231 mb (Stone, IAEA, INDC(NDS)-0833, 2021).", "The hyperfine field rests on the calculated magnetic order, leaves out its orbital and dipolar parts, which can be as large, and isn't given as a value. In our tests on two oxides, with parallel spins, it was 0.9 and 2.9 times the measured one.", "The isomer shift is against Ru metal, from the density at the nucleus by a straight line that is fitted to the measured shifts of 11 sites. Four of those are complex ions, which we calculated in salts of our own choice. We haven't compared this nucleus's calculated couplings with measured ones.", "Spin–orbit coupling is left out, which can move the gradients at and beside Ir. In our tests it moved some heavy elements' by next to nothing, and Bi's in Bi₂Se₃ by over half.", "The gradients are those of the magnetic state, whose order, uneven filling of the orbitals or slight distortion can give a site a gradient or an asymmetry that the structure's symmetry forbids.", "The gradient at Ru depends on how its open d shell is filled, which spin–orbit coupling, left out here, can change. In our tests on four salts of Fe with nearly degenerate d orbitals, the splittings were mostly 1.6 to 3 times too large.", "The remaining notes are on the crystal's structure and ground state.", "The magnetic orders were compared without spin–orbit coupling, which is strong on Ru, and can change which is lowest.", "r²SCAN can choose the wrong magnetic order, or give one to a crystal that really has none."], "caution": "The crystal's structure or ground state is in some doubt; see the notes after the results.", "values": {"sites": {"Ru": {"isomer_shift_mm_per_s": -0.83, "quadrupole_coupling_mm_per_s": 1.37, "Vzz_1e21_V_per_m2": 17.6, "asymmetry": 0, "Vzz_axis": "along c", "contact_hyperfine_field_T": null}}}, "structure": {"cell": {"a": 4.968, "c": 13.674}, "sites": [["Ru", "3a", 0, 0, 0], ["Ir", "3b", 0, 0, 0.5], ["F", "18f", 0.0036, 0.3388, 0.7511]], "relaxed_in": "r²SCAN", "starting_structure": "a calculated one from the Alexandria database"}, "ground_state": {"method": "r²SCAN", "program": "dft", "energy_above_hull_meV_per_atom": 20, "magnetic_order": "ferromagnetic", "kind_of_order_is_decided_in_this_method": false}, "notes_on_the_results": {"notes": ["At Ru the calculation gives a contact hyperfine field of −23.1 T, counted as positive along the crystal's net spin moment.", "By Löwdin's projections, Ru's d orbitals hold 6.24 electrons, and dxy + dx²−y² − (dxz + dyz)/2 − dz² is +0.53, with z along the axis of Vzz. These counts move charge from anions to cations, so they compare only between sites with like neighbours, and to about 0.03 electron. A positive imbalance makes Vzz more positive, but uneven p orbitals, which aren't counted, often outweigh it.", "The remaining notes are on the crystal's structure and ground state.", "The magnetic order is undecided, since the lowest states are too close to rank with confidence.", "Without a U, the gap in r²SCAN of a compound with moments on an open d shell can be several times too narrow."]}, "run_times": {"this_property": ["r²SCAN single point with electric field gradients (8 atoms, 432 k-points, spin-polarised): 27 s on 4 vCPUs (AMD EPYC).", "r²SCAN single point (8 atoms, 432 k-points, spin-polarised): 33 s on 4 vCPUs (AMD EPYC).", "Together these used 4.0 vCPU-minutes."]}}